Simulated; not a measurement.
{"formula": "Ta3Mn4Ga", "space_group": "P4/mmm", "property": "optical response and colour of a metal", "method": {"name": "r²SCAN", "program": "dft", "known_error": "In our tests on 21 metals, its reflectance near 633 nm missed the measured one by 4 percentage points in the median, but by 19 to 28 in copper, TiN and AuAl₂, and in an earlier test by 38 in VN."}, "notes": ["The spectrum is that of independent particles, without local fields or spin–orbit coupling. The free electrons' damping isn't calculated, but taken as 0.1 eV. The transitions between bands are smeared by 0.1 eV, and their lifetimes, which would smooth peaks and dips, are left out.", "A reflectance is a flat surface's at normal incidence, and the colour is that of its mirror reflection in daylight. They and ε are means over polarisations. The film is free-standing and has that mean ε, and the sunlight is AM1.5G. The sphere is far smaller than the wavelength, and a value for a range is a mean over photon energy.", "These are the figures of the magnetic order that is given, and can change much with that order. The plasma energy and colour can be far off if the moments are false.", "The lowest plasmon is taken as the first energy at which ε₁ rises through zero with an ε₂ under 2, or under 5 if that zero is sharp. The strongest peak of energy loss can lie far higher. Over 8 eV ε₁ often grazes zero, so the plasmon can be many eV wide, and another zero could have counted. Its energy hasn't been tested against measurement.", "The remaining notes are on the crystal's structure and ground state.", "r²SCAN can give a metal moments that are too large, or that the real one lacks, and can choose the wrong order.", "r²SCAN's large moments on Mn made several metals' volumes over 5% too large in our tests."], "caution": "The crystal's structure or ground state is in some doubt; see the notes after the results.", "values": {"unscreened_plasma_energy_of_free_electrons_eV": 3.65, "least_unscreened_plasma_energy_over_polarisations_eV": 1.41, "polarisation_of_plasmon_and_onset": "across c", "lowest_plasmon_eV": 20.82, "interband_onset_eV": null, "reflectance_percent": {"450 nm": 53, "550 nm": 56, "633 nm": 56, "650 nm": 57}, "permittivity_at_633_nm": {"ε1": 7.5, "ε2": 29}, "interband_ε2": {"0.5 eV": 29, "0.75 eV": 29, "1 eV": 31, "1.25 eV": 34, "1.5 eV": 31, "2 eV": 29, "3 eV": 21, "5 eV": 13}, "colour_CIELAB": {"L*": 79, "a*": 0, "b*": 2, "C*": 2}, "sunlight_absorbed_by_an_opaque_piece_percent": 43, "daylight_through_a_10_nm_film_percent": 16, "width_of_hyperbolic_range_eV": 0.19, "absorption_of_a_small_sphere_in_water_um2_per_um3": {"400 to 700 nm": 9.9, "700 to 1350 nm": 3.5}, "mean_interband_ε2_from_800_to_2500_nm": 31}, "structure": {"cell": {"a": 3.061, "c": 12.425}, "sites": [["Ta", "1a", 0, 0, 0], ["Ta", "2g", 0, 0, 0.2437], ["Mn", "2h", 0.5, 0.5, 0.1231], ["Mn", "2h", 0.5, 0.5, 0.3784], ["Ga", "1b", 0, 0, 0.5]], "relaxed_in": "r²SCAN", "starting_structure": "a calculated one from the Alexandria database"}, "ground_state": {"method": "r²SCAN", "program": "dft", "energy_above_hull_meV_per_atom": 64, "magnetic_order": "ferromagnetic", "kind_of_order_is_decided_in_this_method": false}, "notes_on_the_results": {"notes": ["The free electrons' plasma energy is 3.65 eV (4.4 across c and 1.4 along c). The plasmon is given for light polarised across c, where the crystal conducts best. That polarisation's ε₁ first rises through zero at 0.72 eV, but with an ε₂ of 30 that is too damped to count as a plasmon. The lowest zero that is sharp, or has little loss, is the plasmon at 20.82 eV.", "Up to 8 eV, the mean ε₂ of the transitions between bands has a local peak of 34 at 1.3 eV. For light polarised across c, the ε₂ of the transitions between bands is already over 1 at 0.3 eV, the lowest energy that is looked at, so no onset is given. A clear window, in which it stays under 1 just above the plasmon, is looked for only where the plasmon lies under 5 eV.", "At 633 nm, depending on the polarisation, it reflects 57% across c and 55% along c, a contrast of 3 points by the unrounded values.", "The absorption of a small sphere of it in water has no strong, clear peak between 0.5 and 5 eV, but rises to 41 μm² per μm³ by 5 eV. The sphere's plasmon needs ε₁ near −3.5 and a small ε₂.", "From 0.3 eV, the lowest energy that is looked at, to 0.49 eV the crystal is hyperbolic: ε₁ is negative for one polarisation and positive for another, and in both larger in size than ε₂. The loss matters least at 0.34 eV, where ε is −108 + 73i across c and 51 + 37i along c. Its upper end is set by the negative ε₁, and just beyond it ε is −35 + 37i across c.", "The remaining notes are on the crystal's structure and ground state.", "The magnetic order is undecided, since the lowest states are too close to rank with confidence."]}, "run_times": {"this_property": ["r²SCAN single point with independent-particle optics (8 atoms, 784 k-points, 132 bands, k·p interpolation between the k-points, spin-polarised): 3.3 min on 4 vCPUs (AMD EPYC)."]}}